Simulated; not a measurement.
{"series": "Al(N(CH3)2)(acac)* → Al(acac)* + N(CH3)2* (acac is acetylacetonate, C5H7O2), on the clean faces of conductors", "what_changes": "the face", "about": "These values are gathered from the members' own records, and the series may have further members that aren't given here. A pair of members is compared in the methods that have both. The methods disagree on it if two put it in opposite orders, each by more than any stated margin, and it's otherwise too close to tell if one is within that margin. Signs are counted likewise. A percentage is null where the mean size is within the margin. Agreement between methods doesn't show that they're right.", "quantities": [{"quantity": "the reaction's energy, in eV", "methods_and_checks": ["Plane-wave PAW DFT. rev-vdW-DF2 made the structures and vibrations, from starts that learned potentials proposed, and r²SCAN+rVV10, optB88-vdW and RPBE are single points on those structures. optB88-vdW is close kin to rev-vdW-DF2, so their agreement shows little, and RPBE has no dispersion, so it binds large fragments too weakly. A star marks what is adsorbed. Each fragment is alone in its cell on a clean face, where a film that grows is crowded and rough. Energies are electronic, with no zero-point energy unless they say so. Against 9 binding energies of H, O and small molecules on Ru, Rh and Ir, derived from measurements, the mean absolute error was 0.33 eV (29% of the mean size) in rev-vdW-DF2, 0.49 (43%) in r²SCAN+rVV10, 0.33 (29%) in optB88-vdW and 0.29 (25%) in RPBE. In rev-vdW-DF2, all of them were too strong. RPBE's error is mostly that of NH₃ and two alkanes, which it binds too weakly or not at all. In rev-vdW-DF2, 7 differences between them of over 0.2 eV (0.61 on average) were 25% off, and 100% had the right sign. So rev-vdW-DF2 missed our pass mark (0.2 eV and 25%, with differences under 50% off and 85% right in sign). Trends between faces are barely tested. No measured case had a halogen, a precursor or a large ligand, or was on Mo or a compound. In all 26 whole reactions that were checked against tabulated enthalpies (of metal halides, carbonyls and RuO₄), all four methods put the way from the gaseous precursor to the film too far uphill, by a mean 1.6 to 1.9 eV a molecule (47% to 57% of the mean size). Their spread doesn't show this error, and how it's shared among the steps is unknown."], "members": [{"member": "Al₃Sc(111)", "rev-vdW-DF2": 0.56, "r²SCAN+rVV10": 0.58, "optB88-vdW": 0.6, "RPBE": 0.26}, {"member": "CoAl(110)", "rev-vdW-DF2": 0.4, "r²SCAN+rVV10": 0.26, "optB88-vdW": 0.54, "RPBE": 0.37}, {"member": "IrAl(110)", "rev-vdW-DF2": 0.51, "r²SCAN+rVV10": 0.43, "optB88-vdW": 0.66, "RPBE": 0.38}, {"member": "NiAl(100)", "rev-vdW-DF2": 0.22, "r²SCAN+rVV10": 0.36, "optB88-vdW": 0.36, "RPBE": 0.38}, {"member": "NiAl(110)", "rev-vdW-DF2": 1.02, "r²SCAN+rVV10": 1.07, "optB88-vdW": 1.08, "RPBE": 0.88}, {"member": "Ni₂Al₃(10-11)", "rev-vdW-DF2": 0.08, "r²SCAN+rVV10": 0.34, "optB88-vdW": 0.0, "RPBE": 0.03}, {"member": "RhAl(110)", "rev-vdW-DF2": 0.52, "r²SCAN+rVV10": 0.49, "optB88-vdW": 0.65, "RPBE": 0.4}, {"member": "RuAl(100)", "rev-vdW-DF2": 0.91, "r²SCAN+rVV10": 1.41, "optB88-vdW": 0.87, "RPBE": 0.86}, {"member": "RuAl(110)", "rev-vdW-DF2": 0.57, "r²SCAN+rVV10": 0.62, "optB88-vdW": 0.64, "RPBE": 0.41}, {"member": "η₂-CuAl(001)", "rev-vdW-DF2": 0.54, "r²SCAN+rVV10": 0.91, "optB88-vdW": 0.48, "RPBE": 0.44}, {"member": "θ-CuAl₂(001)", "note": "Al(acac)* moves an atom of the slab by 0.81 Å, so it doesn't simply lie on the face as that was cut.", "rev-vdW-DF2": 0.68, "r²SCAN+rVV10": 0.63, "optB88-vdW": 0.67, "RPBE": 0.93}, {"member": "θ-CuAl₂(101)", "rev-vdW-DF2": 0.56, "r²SCAN+rVV10": 0.45, "optB88-vdW": 0.68, "RPBE": 0.5}], "agreement": {"margin": 0.05, "all methods but RPBE": {"on_each_member's_sign": {"agree": 11, "disagree": 0, "too_close_to_tell": 1}, "on_each_pair's_order": {"agree": 40, "disagree": 12, "too_close_to_tell": 14}}, "all methods": {"on_each_member's_sign": {"agree": 11, "disagree": 0, "too_close_to_tell": 1}, "on_each_pair's_order": {"agree": 30, "disagree": 17, "too_close_to_tell": 19}}, "r²SCAN+rVV10 against rev-vdW-DF2": {"on_each_member's_sign": {"agree": 12, "disagree": 0}, "on_each_pair's_order": {"agree": 45, "disagree": 4, "too_close_to_tell": 17}, "mean_difference": 0.0817, "mean_absolute_difference_as_percent_of_the_mean_size": 27.4, "mean_absolute_difference_in_changes_between_members_as_percent_of_their_mean_size": 78.9}, "optB88-vdW against rev-vdW-DF2": {"on_each_member's_sign": {"agree": 11, "disagree": 0, "too_close_to_tell": 1}, "on_each_pair's_order": {"agree": 46, "disagree": 1, "too_close_to_tell": 19}, "mean_difference": 0.055, "mean_absolute_difference_as_percent_of_the_mean_size": 15.8, "mean_absolute_difference_in_changes_between_members_as_percent_of_their_mean_size": 34.5}, "RPBE against rev-vdW-DF2": {"on_each_member's_sign": {"agree": 11, "disagree": 0, "too_close_to_tell": 1}, "on_each_pair's_order": {"agree": 39, "disagree": 3, "too_close_to_tell": 24}, "mean_difference": -0.0608, "mean_absolute_difference_as_percent_of_the_mean_size": 23.6, "mean_absolute_difference_in_changes_between_members_as_percent_of_their_mean_size": 54.6}}}, {"quantity": "the barrier, as the rise from the reactants to the highest of them, the top and the products, in eV", "methods_and_checks": ["Plane-wave PAW DFT. rev-vdW-DF2 made the structures and vibrations, from starts that learned potentials proposed, and r²SCAN+rVV10, optB88-vdW and RPBE are single points on those structures. optB88-vdW is close kin to rev-vdW-DF2, so their agreement shows little, and RPBE has no dispersion, so it binds large fragments too weakly. A star marks what is adsorbed. Each fragment is alone in its cell on a clean face, where a film that grows is crowded and rough. Energies are electronic, with no zero-point energy unless they say so. Against 15 barriers of small molecules on Ru, Rh, Ir and NiAl, derived from measurements (three are those of functionals that match molecular beams, one of them RPBE), the mean absolute error was 0.41 eV (46% of the mean size) in rev-vdW-DF2, 0.50 (55%) in r²SCAN+rVV10, 0.35 (39%) in optB88-vdW and 0.16 (18%) in RPBE. On average rev-vdW-DF2 put the 7 from the gas 0.56 eV (77%) too low, the 5 splittings on the surface 0.29 eV (31%) too low and the 3 recombinations 0.28 eV (22%) too high. In rev-vdW-DF2, 29 differences between them of over 0.2 eV (0.87 on average) were 58% off, and 86% had the right sign. So rev-vdW-DF2 missed our pass mark (0.2 eV and 25%, with differences under 50% off and 85% right in sign). RPBE met it. Trends between faces are barely tested. No measured case had a halogen, a precursor or a large ligand, or was on Mo or a silicide. In all 26 whole reactions that were checked against tabulated enthalpies (of metal halides, carbonyls and RuO₄), all four methods put the way from the gaseous precursor to the film too far uphill, by a mean 1.6 to 1.9 eV a molecule (47% to 57% of the mean size). Their spread doesn't show this error, and how it's shared among the steps is unknown."], "members": [{"member": "Al₃Sc(111)", "rev-vdW-DF2": 1.05, "r²SCAN+rVV10": 1.08, "optB88-vdW": 1.09, "RPBE": 0.97}, {"member": "CoAl(110)", "rev-vdW-DF2": 0.88, "r²SCAN+rVV10": 0.79, "optB88-vdW": 0.98, "RPBE": 0.99}, {"member": "IrAl(110)", "rev-vdW-DF2": 1.14, "r²SCAN+rVV10": 1.14, "optB88-vdW": 1.24, "RPBE": 1.25}, {"member": "NiAl(100)", "rev-vdW-DF2": 0.81, "r²SCAN+rVV10": 1.04, "optB88-vdW": 0.9, "RPBE": 1.13}, {"member": "NiAl(110)", "rev-vdW-DF2": 1.2, "r²SCAN+rVV10": 1.25, "optB88-vdW": 1.24, "RPBE": 0.91}, {"member": "Ni₂Al₃(10-11)", "rev-vdW-DF2": 0.68, "r²SCAN+rVV10": 0.95, "optB88-vdW": 0.6, "RPBE": 0.81}, {"member": "RhAl(110)", "rev-vdW-DF2": 1.06, "r²SCAN+rVV10": 1.16, "optB88-vdW": 1.08, "RPBE": 0.78}, {"member": "RuAl(100)", "rev-vdW-DF2": 1.23, "r²SCAN+rVV10": 1.7, "optB88-vdW": 1.17, "RPBE": 1.32}, {"member": "RuAl(110)", "rev-vdW-DF2": 0.82, "r²SCAN+rVV10": 0.76, "optB88-vdW": 0.9, "RPBE": 1.08}, {"member": "η₂-CuAl(001)", "note": "On a rigid slab the saddle has no imaginary mode, so its lowest one is left out of the rates.", "rev-vdW-DF2": 1.13, "r²SCAN+rVV10": 1.48, "optB88-vdW": 1.07, "RPBE": 1.06}, {"member": "θ-CuAl₂(001)", "note": "Al(acac)* moves an atom of the slab by 0.81 Å, so it doesn't simply lie on the face as that was cut.", "rev-vdW-DF2": 1.11, "r²SCAN+rVV10": 1.01, "optB88-vdW": 1.22, "RPBE": 1.23}, {"member": "θ-CuAl₂(101)", "rev-vdW-DF2": 0.95, "r²SCAN+rVV10": 0.88, "optB88-vdW": 1.01, "RPBE": 0.5}], "agreement": {"margin": 0.05, "all methods but RPBE": {"on_each_member's_sign": {"agree": 12, "disagree": 0}, "on_each_pair's_order": {"agree": 41, "disagree": 12, "too_close_to_tell": 13}}, "all methods": {"on_each_member's_sign": {"agree": 12, "disagree": 0}, "on_each_pair's_order": {"agree": 28, "disagree": 28, "too_close_to_tell": 10}}, "r²SCAN+rVV10 against rev-vdW-DF2": {"on_each_member's_sign": {"agree": 12, "disagree": 0}, "on_each_pair's_order": {"agree": 48, "disagree": 7, "too_close_to_tell": 11}, "mean_difference": 0.0983, "mean_absolute_difference_as_percent_of_the_mean_size": 15.1, "mean_absolute_difference_in_changes_between_members_as_percent_of_their_mean_size": 106.2}, "optB88-vdW against rev-vdW-DF2": {"on_each_member's_sign": {"agree": 12, "disagree": 0}, "on_each_pair's_order": {"agree": 52, "disagree": 1, "too_close_to_tell": 13}, "mean_difference": 0.0367, "mean_absolute_difference_as_percent_of_the_mean_size": 7.0, "mean_absolute_difference_in_changes_between_members_as_percent_of_their_mean_size": 38.0}, "RPBE against rev-vdW-DF2": {"on_each_member's_sign": {"agree": 12, "disagree": 0}, "on_each_pair's_order": {"agree": 37, "disagree": 19, "too_close_to_tell": 10}, "mean_difference": -0.0025, "mean_absolute_difference_as_percent_of_the_mean_size": 19.2, "mean_absolute_difference_in_changes_between_members_as_percent_of_their_mean_size": 131.8}}}]}